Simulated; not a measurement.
{"formula": "CuMn3I8", "space_group": "C2/m", "property": "plasma frequency and Fermi velocity", "method": {"name": "r²SCAN+U+rVV10 (U = 1.7 eV on Mn)", "program": "The DFT code and BoltzTraP2 26.3.1", "known_error": "In our tests on 28 metals, its plasma frequencies missed the measured ones by 13% in the median and were mostly too high, most of all in the magnets Fe and FeSn, at 1.7 and 2.6 times the measured."}, "notes": ["BoltzTraP2 interpolated the bands from 1098 irreducible k-points. The sums over the Fermi surface are at 300 K, without spin–orbit coupling. The plasma frequency is Drude's, unscreened. All electrons are taken to have one mean free path λ, which isn't calculated. Correlations that make electrons heavier are left out.", "These figures depend on the U, and this method can leave a real Mott insulator metallic.", "These are the figures of the magnetic order that is given, and can change much with that order.", "The remaining notes are on the crystal's structure and ground state.", "r²SCAN binds monovalent Cu in halides too weakly against divalent Cu and the metal, by 0.3 to 0.5 eV for each Cu atom in our tests against measurement. So it makes the real CuCl, CuBr and CuI unstable, and halides with less Cu too stable.", "r²SCAN+U+rVV10 can choose the wrong magnetic order, or give one to a crystal that really has none."], "caution": "The crystal's structure or ground state is in some doubt; see the notes after the results.", "structure": {"cell": {"a": 14.089, "b": 8.248, "c": 8.341, "beta": 125.48}, "sites": [["Cu", "2a", 0, 0, 0], ["Mn", "2b", 0, 0.5, 0], ["Mn", "4e", 0.25, 0.25, 0], ["I", "4i", 0.2341, 0, 0.2329], ["I", "4i", 0.2476, 0, 0.7522], ["I", "8j", 0.0002, 0.2509, 0.7555]], "relaxed_in": "r²SCAN+U+rVV10 (U = 1.7 eV on Mn)", "starting_structure": "a calculated one from the Alexandria database"}, "values": {"plasma_frequency_eV": 0.81, "rms_fermi_velocity_1e5_m_per_s": 1.82, "resistivity_times_mean_free_path_1e-16_ohm_m2": 152, "lowest_plasma_frequency_eV": 0.6, "highest_plasma_frequency_eV": 1.05, "resistivity_times_mean_free_path_along_best_axis_1e-16_ohm_m2": 88.5, "resistivity_times_mean_free_path_along_worst_axis_1e-16_ohm_m2": 289, "spin_polarisation_of_current_percent": 100}, "ground_state": {"method": "r²SCAN+U+rVV10", "program": "dft", "energy_above_hull_meV_per_atom": 31, "magnetic_order": "ferrimagnetic", "kind_of_order_is_decided_in_this_method": false}, "notes_on_the_results": {"notes": ["The plasma frequency is 1.05 eV along b, 0.71 at 15° from a and 0.60 at 15° from the normal to the ab plane, with a root mean square of 0.81.", "The resistivity times λ is 88.5 × 10⁻¹⁶ Ω m² along b, 204 at 4° from [10−1] and 289 at 24° from the normal to the ab plane, with a harmonic mean of 152.", "The mean plasma frequency is 0.81 eV for the majority spin and 0.00 eV for the minority spin, which add in squares. In these sums the two spins have 0.25 and 0.00 states per eV and atom. With one relaxation time, the current's spin polarisation is 100%, in favour of the majority spin.", "The remaining notes are on the crystal's structure and ground state.", "The magnetic order is undecided, since the lowest states are too close to rank with confidence.", "The ground state's Fermi level lies about 0.4 eV below a gap of about 2.1 eV, with 1 hole between them for every 12 atoms.", "The crystal comes out as a metal with its U, which suits insulators: a U favours moments, and an order of charges or orbitals that would open a gap can be missed."]}, "run_times": {"this_property": ["r²SCAN+U+rVV10 single point with band energies, 9 runs (12 atoms, 6×6×6 k-mesh, spin-polarised): from 59 s (bands at 150 k-points) to 2.0 min (bands at 320 k-points) on 16 vCPUs (Intel Xeon), summing to 13 min.", "BoltzTraP2, band interpolation and Boltzmann transport, 4 runs (12 atoms, 10 bands): from 3 s (57 irreducible k-points) to 6 s (1,098 irreducible k-points) on 4 vCPUs (Intel Xeon), summing to 16 s.", "Together these used 3.6 vCPU-hours."]}}